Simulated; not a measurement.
{"formula": "Y2Sc2Sn2N", "space_group": "I4/mmm", "property": "Bader charges", "method": {"name": "r²SCAN, with Bader's analysis of the density", "program": "our DFT code", "known_error": "In our tests on over 100 crystals, our DFT code's and VASP's mean charges of an element differed by 0.01 e in the median, and by about 0.3 e at most, in perchlorates, where our DFT code's match a calculation with all the electrons."}, "notes": ["A Bader charge is not an oxidation state: in a salt it's usually smaller, and in an alloy it also counts how the atoms share the space.", "Our own script averages the atoms' charges, and gives any maximum of the density on a bond between two like atoms of a non-metal or metalloid to those atoms.", "Electrons between the atoms, as in an electride, count as an atom's unless the density has a maximum there.", "The values leave out spin–orbit coupling."], "caution": "The crystal's structure or ground state is in some doubt; see the notes after the results.", "structure": {"cell": {"a": 4.433, "c": 15.873}, "sites": [["Y", "4e", 0, 0, 0.1608], ["Sc", "4c", 0, 0.5, 0], ["Sn", "4e", 0, 0, 0.3635], ["N", "2a", 0, 0, 0]], "relaxed_in": "r²SCAN", "starting_structure": "a calculated one from the Alexandria database"}, "values": {"mean_charges_e": {"Y": 1.64, "Sc": 1.53, "Sn": -2.18, "N": -1.98}, "mean_basin_volumes_Å3": {"Y": 17.4, "Sc": 11.4, "Sn": 41.6, "N": 15.1}}, "ground_state": {"method": "r²SCAN", "program": "our DFT code", "energy_above_hull_meV_per_atom": 0, "magnetic_order": "ferromagnetic"}, "notes_on_the_results": {"notes": ["The remaining notes are on the crystal's structure and ground state.", "DFT often gives a metal weak moments that the real one lacks, so this one's may not be real."]}, "run_times": {"this_property": ["Our DFT code, r²SCAN single point with Bader charges (7 atoms, 576 k-points, spin-polarised): 46 s on 4 vCPUs (AMD EPYC)."]}}